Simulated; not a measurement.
{"title": "A matched pair for the selective deposition of HfO₂: HfCp(NMe₂)₃, with no inhibitor, on oxidised Cu and on SiO₂", "precursor": "HfCp(NMe₂)₃ [(cyclopentadienyl)tris(dimethylamido)hafnium]", "series": ["Selective deposition: HfCp(NMe₂)₃ [(cyclopentadienyl)tris(dimethylamido)hafnium], with no inhibitor, on two surfaces. The first is each member in turn, and the second is amorphous SiO₂ with 4.1 OH per nm²", "Selective deposition: each precursor, with no inhibitor, on two surfaces. The first is Cu₂O(100) with 5.6 bridging OH per nm² (a model of copper's native oxide), and the second is amorphous SiO₂ with 4.1 OH per nm²"], "method": "Plane-wave PAW DFT, on periodic slabs. Learned potentials quenched any glass and proposed the poses and paths, and r²SCAN+rVV10 refined the lowest, so it gives the structures, bond lengths and charges. The other functionals' energies are single points on those structures, with hybrids only where the slab has a gap. A lower pose or path may exist, and only a few sorts of first reaction were searched.", "known_errors": "Such calculations failed our test of whether they predict a measured selectivity. A kinetic rule, which we fixed beforehand, turned their energies into a call of growth on one surface, on the other, or with no selectivity. It was right for 22 of 50 published cases (44%), where always saying “no selectivity” is right for 25. Of the 25 selective cases it got 6 and had 3 backwards, and it called 9 of the other 25 selective. Where all the functionals agreed it was right for 19 of 38. On 24 further cases it got 11, as does that same guess. This tests the slabs, the energies and that rule together, and says nothing of any one energy's accuracy. The simpler comparisons of rates that are given here weren't tested themselves, and neither they nor the methods' agreement should be read as a forecast of whether or where a film grows. Each surface is one small, ideal patch, which is taken to stay as it is. A rate is that of the most reactive site that was found, however scarce, so a face with few such sites can seem as reactive as one with many. Steps, grain boundaries, dirt, later reactions, the precursor's decomposition in the gas and the growth of nuclei are left out, so a ratio of first steps' rates isn't a film's selectivity. This method's transition states missed our check against measurements: r²SCAN+rVV10 put 18 of 19, mostly of small molecules on silicon and metals, lower against the gas than experiments do, and was off by 0.38 eV on average (76% of their mean size, or 3.7 decades in a rate at 250 °C), and rev-vdW-DF2 by 0.30 eV (59%). A second check judged r²SCAN+rVV10's mean errors by pass marks that we fixed beforehand. Its measurements are mostly of small molecules, and its desorptions mostly of weakly bound ones, near 200 K. The 55 free-energy barriers to desorption from metals were 22% off, mostly too high, which passes, but is no better than guessing one value for all (rev-vdW-DF2 was 30% off, mostly too low, and misses). Without Au and Ag r²SCAN+rVV10's error is 32%, which would miss. The 31 on bare oxides and graphite were 18% off, which passes (rev-vdW-DF2 was 29% off, and misses). The 20 prefactors of desorption were 1.5 decades off, mostly too high, which only just passes, but is no better than guessing one value for all. The 16 free-energy barriers to a first reaction on metals were 26% off, mostly too low, which misses (rev-vdW-DF2 was 26% off, mostly too low, and misses). The 14 free-energy barriers to a layer's decomposition on metals were 51% off, mostly too high, which misses, and is no better than guessing one value for all (rev-vdW-DF2 was 50% off, and misses). The worst was four times too high, in a perfect layer that left its fragments no free site, and 3 more layers gave no value. The 10 chances that a precursor reacts at a collision were 4.2 decades off, too high in 8, which misses, and is no better than guessing one value for all (rev-vdW-DF2 was 4.0 decades off, too high in 8, and misses). About half of those references are our estimates from the dose that saturates a face, whereas the calculation is for its best site. The 12 chances that H₂ or CH₄ reacts at a collision with a metal were 1.6 decades off, too high in 12, which passes (rev-vdW-DF2 was 1.0 decades off, too high in 10, and passes). The 43 full layers' densities were 27% off, which misses. On metals the outcome was right for 42 of 43 molecules that react on heating, and 18 of 27 that leave whole, which misses. Another 5 of its slowest cases hadn't ended. No rate was checked for a precursor of Mo, Ru or Hf, on a native oxide, or for any precursor on a layer. The SiO₂ slab isn't in its lowest form. The values here count from the slab as it was prepared, unless they say otherwise.", "definitions": "Energies are electronic ones, in eV, with no zero-point term. A binding energy, a top and a reaction energy count from the surface and the molecule apart, and are negative where they lie lower. A reaction's top is its highest saddle, or what stands in for one, and its products may lie higher still. Its barrier is that top above the whole molecule's bound state, as it's given. No barrier was searched between that state and the gas or a path's start, so the desorption barrier is taken as the binding's size. A reaction's values are those of the site where its path was followed, and its product may lie lower at another. A table of the fastest reaction's rates takes each method's own fastest at each temperature. A star marks what is bound to the surface, and ·H a molecule or ligand that has taken up a hydrogen.", "rates": {"about": "Rates are by transition-state theory, from each named method's energies on r²SCAN+rVV10's structures, with a value for each temperature. The spread is the range of the methods' logarithms. rev-vdW-DF2 and optB88-vdW are close kin, so their agreement shows little. Gases are ideal, with their translation, rigid rotation, symmetry number and spin. Calculated vibrations are r²SCAN+rVV10's harmonic ones, of the whole molecule and of the surface's light atoms that it engages. A small imaginary one counts as real, and any under 50 cm⁻¹ is raised to that. Estimated vibrations come from a rule of ours, which turns a gas's rigid motions into soft vibrations and is fitted to calculated ones, so their prefactors are only typical ones. On 919 calculated states, most of them outside that fit, it misses the free energy's thermal part by 12% on average (about 13-fold in a rate at 280 °C), and by far more with bulky ligands, so it's shifted to match a like calculated state where there is one. Every site is taken to cover 0.2 nm², to match the calculated one, to ignore its neighbours and to trap each molecule that strikes it while it's empty. Desorption follows from that by detailed balance. “At once” marks a constant over kT/h, about 10¹³ s⁻¹, where this theory fails and no spread is given. A reaction's rate is how fast an unreacted site is converted for good, if that were its only reaction. A product can fall back until its by-product leaves, or until a further step uses it up, which is assumed to take a second. Only the time that a site spends unreacted is counted, so a rate can exceed that step's. The rate includes the wait for a molecule, so it can't exceed the collisions, and methods that all reach that limit may still differ on the barrier. Tunnelling, other conformers and a weakly bound molecule's free gliding are left out, so the spread isn't the whole error. These are single steps on an ideal face, and not rates of growth.", "celsius": [150, 250, 350], "pressures_Pa": {"precursor": 10}}, "surfaces": {"oxidised Cu": {"is": "Cu₂O(100) with 5.6 bridging OH per nm² (a model of copper's native oxide)", "note": "A real native oxide is disordered, can have Cu(II) at its top, and has the metal beneath it. This slab has none of those, and no Cu that lacks a bond.", "slab's_band_edges_from_the_vacuum_eV": {"r²SCAN+rVV10": {"highest_filled": -4.16, "lowest_empty": -3.0}, "HSE06-D3(BJ)": {"highest_filled": -4.9, "lowest_empty": -2.51}}}, "SiO₂": {"is": "amorphous SiO₂ with 4.1 OH per nm²", "note": "This is one patch of 1.5 nm² of one glass, whose sites differ from each other and from other patches'. It has strained small rings, and hollows about 5 Å deep.", "slab's_band_edges_from_the_vacuum_eV": {"r²SCAN+rVV10": {"highest_filled": -8.15, "lowest_empty": -1.93}, "HSE06-D3(BJ)": {"highest_filled": -9.09, "lowest_empty": -1.75}}}}, "precursor_on_the_clean_surfaces": {"oxidised Cu": {"cell": "1.43 nm², 120 atoms before the gas, 1×1 k-points and 540 eV", "whole_molecule": {"held_by": "1 hydrogen bond between its N and the face's H", "shortest_distances_Å": {"its N to the face's H": 1.79}, "bader_charge_of_the_bound_molecule_e": 0.03, "binding_energy_eV": {"r²SCAN+rVV10": -1.23, "rev-vdW-DF2": -0.96, "optB88-vdW": -1.26, "HSE06-D3(BJ)": -1.34, "spread": "0.38 eV (31%)"}, "vibrations": "calculated", "desorption": {"log10_prefactor_per_second_at_250_C": 19.6, "log10_rate_constant_per_second": {"r²SCAN+rVV10": [6.0, 8.6, 10.3], "rev-vdW-DF2": [9.3, 11.3, 12.6], "optB88-vdW": [5.6, 8.3, 10.1], "HSE06-D3(BJ)": [4.7, 7.6, 9.5], "spread": [4.6, 3.7, 3.1]}}}, "fastest_reaction_by_r²SCAN+rVV10_at_250_C": {"equation": "O–H* + HfCp(NMe₂)₃ → O–Hf(C₅H₅)(NMe₂)₂* + HNMe₂", "sort": "exchange of its NMe₂ with the face's O–H", "lengths_at_its_top_Å": {"O–H, parting": 1.11, "H–N, forming": 1.41, "Hf–O, forming": 2.67}, "barrier_eV": {"r²SCAN+rVV10": 0.18, "rev-vdW-DF2": 0.26, "optB88-vdW": 0.27, "HSE06-D3(BJ)": 0.27, "spread": "0.09 eV (50%)"}, "reaction_energy_with_the_by_product_in_the_gas_eV": {"r²SCAN+rVV10": -1.66, "rev-vdW-DF2": -1.33, "optB88-vdW": -1.56, "HSE06-D3(BJ)": -1.78, "spread": "0.45 eV (27%)"}, "desorption_barrier_of_the_by_product_eV": {"r²SCAN+rVV10": 0.23, "rev-vdW-DF2": 0.11, "optB88-vdW": 0.21, "HSE06-D3(BJ)": 0.09, "spread": "0.14 eV (61%)"}, "vibrations": "calculated", "log10_prefactor_per_second_at_250_C": 11.6}, "log10_rate_of_the_fastest_reaction_per_site_per_second": {"r²SCAN+rVV10": [4.1, 4.1, 3.9], "rev-vdW-DF2": [3.9, 2.6, 1.6], "optB88-vdW": [4.1, 4.1, 3.7], "HSE06-D3(BJ)": [4.1, 4.1, 3.9], "spread": [0.2, 1.5, 2.3]}, "other_reactions": [{"equation": "HfCp(NMe₂)₃ → Hf(C₅H₅)(NMe₂)₂* + NMe₂*, with further changes of bonds", "r²SCAN+rVV10": {"reaction_energy_eV": -2.04}, "notes_on_the_results": {"doubts": ["Bonds other than its own changed too, and the energies include that.", "A path with a saddle 0.41 eV lower was passed over, for its poorer product or its other stages."]}}]}, "SiO₂": {"cell": "1.45 nm², 101 atoms before the gas, 1×1 k-points and 540 eV", "doubts": ["Some of these results are doubtful; see the notes after them."], "whole_molecule": {"held_by": "1 hydrogen bond between its N and the face's H", "shortest_distances_Å": {"its N to the face's H": 1.6}, "its_most_stretched_bond": "Hf–N, by 5%", "bader_charge_of_the_bound_molecule_e": 0.15, "binding_energy_eV": {"r²SCAN+rVV10": -1.3, "rev-vdW-DF2": -1.15, "optB88-vdW": -1.51, "HSE06-D3(BJ)": -1.37, "ωB97M-V": -1.32, "spread": "0.36 eV (28%)"}, "vibrations": "calculated", "desorption": {"log10_prefactor_per_second_at_250_C": 20.6, "log10_rate_constant_per_second": {"r²SCAN+rVV10": [6.2, 9.0, 10.9], "rev-vdW-DF2": [8.0, 10.4, 12.0], "optB88-vdW": [3.7, 6.9, 9.1], "HSE06-D3(BJ)": [5.4, 8.3, 10.3], "ωB97M-V": [6.0, 8.8, 10.7], "spread": [4.3, 3.5, 2.9]}}}, "fastest_reaction_by_r²SCAN+rVV10_at_250_C": {"equation": "O–H* + HfCp(NMe₂)₃ → O–Hf(C₅H₅)(NMe₂)₂* + HNMe₂", "sort": "exchange of its NMe₂ with the face's O–H", "lengths_at_its_top_Å": {"O–H, parting": 1.85, "H–N, forming": 1.02, "Hf–O, forming": 2.92}, "barrier_eV": "Its top lies below the bound state that is given.", "reaction_energy_with_the_by_product_in_the_gas_eV": {"r²SCAN+rVV10": -1.74, "rev-vdW-DF2": -1.66, "optB88-vdW": -1.95, "HSE06-D3(BJ)": -1.9, "ωB97M-V": -1.85, "spread": "0.29 eV (17%)"}, "desorption_barrier_of_the_by_product_eV": {"r²SCAN+rVV10": 0.58, "rev-vdW-DF2": 0.46, "optB88-vdW": 0.57, "HSE06-D3(BJ)": 0.44, "ωB97M-V": 0.62, "spread": "0.18 eV (31%)"}, "vibrations": "calculated"}, "log10_rate_of_the_fastest_reaction_per_site_per_second": {"r²SCAN+rVV10": [4.1, 4.1, 4.0], "rev-vdW-DF2": [4.1, 4.1, 4.0], "optB88-vdW": [4.1, 4.1, 4.0], "HSE06-D3(BJ)": [4.1, 4.1, 4.0], "ωB97M-V": [4.1, 4.1, 4.0], "spread": [0.0, 0.0, 0.0]}, "other_reactions": [{"equation": "O–H* + HfCp(NMe₂)₃ → O–Hf(NMe₂)₃* + CpH", "doubts": ["Some of these results are doubtful; see the notes after them."], "r²SCAN+rVV10": {"reaction_energy_with_the_by_product_in_the_gas_eV": -0.67}, "notes_on_the_results": {"doubts": ["Another proposed path, which might be lower, came to nothing in DFT."]}}], "notes_on_the_results": {"doubts": ["One of its paths starts from a minimum at about -1.8 eV in r²SCAN+rVV10, which lies below the bound molecule but wasn't counted as whole. A molecule that settles there is held more firmly, and may face higher barriers, than is given."]}}}, "comparison": {"about": "These are calculated steps on ideal slabs, and no forecast of whether or where a film grows, even where the methods agree. A rule that we built on such steps called 22 of 50 published cases of selective deposition rightly (44%), where always saying “no selectivity” gets 25. What follows comes from the same states as the rates above. The precursor's uptake is how often an empty site gains it for at least a second. Where the bound molecule stays that long, every collision is assumed to count, less any that a calculated saddle before that state turns back. Otherwise it's the collisions times the chance of its likeliest reaction that leaves its central atom there. It has a range where a product can fall back or carry that atom off, or where the whole molecule, if it ignored its neighbours, would fill most sites but leaves within a second, as the further step that uses that state up takes a second or no time. Where r²SCAN+rVV10 has a by-product leave within that second, its calculated exit is the further step, and gives no range.", "log10_of_the_precursor's_uptake_on_oxidised Cu_over_that_on_SiO₂": {"r²SCAN+rVV10": [0.0, 0.0, -0.1], "rev-vdW-DF2": [-0.2, -1.4, -2.4], "optB88-vdW": [0.0, 0.0, -0.4], "HSE06-D3(BJ)": [0.0, 0.0, -0.1], "spread": [0.2, 1.4, 2.3]}, "at_250_C": "By r²SCAN+rVV10, on oxidised Cu the precursor is taken up by reacting (O–H* + HfCp(NMe₂)₃ → O–Hf(C₅H₅)(NMe₂)₂* + HNMe₂), at about 10^4 s⁻¹. On SiO₂ the precursor is taken up by reacting (O–H* + HfCp(NMe₂)₃ → O–Hf(C₅H₅)(NMe₂)₂* + HNMe₂), at about 10^4 s⁻¹. Its calculated uptake is within tenfold on the two by r²SCAN+rVV10, optB88-vdW and HSE06-D3(BJ), but at least tenfold faster on SiO₂ by rev-vdW-DF2. It's over 1 s⁻¹ on both by all 4 methods."}, "run_times": {"about": "Measured hours of all the calculations that this pair draws on, most of which other records share. A card is a GPU.", "programs": ["dft", "dft", "PET-MAD-S 1.6.0", "dft-python", "simple-dftd3 1.7"], "r²SCAN+rVV10": {"core_hours": 422.59, "card_hours": 0.39}, "rev-vdW-DF2": {"core_hours": 11.29}, "optB88-vdW": {"core_hours": 12.14}, "HSE06-D3(BJ)": {"core_hours": 2.54, "card_hours": 0.15}, "ωB97M-V": {"core_hours": 16.42, "card_hours": 0.17}, "searches, and other runs": {"core_hours": 234.81, "card_hours": 0.19}}}